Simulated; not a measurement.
{"formula": "Sr2PtAlO6", "space_group": "P-1", "property": "lattice thermal conductivity", "of": {"temperature_K": 300}, "method": {"name": "the phonons' Boltzmann equation by relaxation times, with three-phonon and isotope scattering but none by electrons, and wave-like tunnelling between branches, on forces from r²SCAN", "program": "The DFT code and phono3py 4.13, with our own scripts for the force constants", "known_error": "In our tests near 300 K, some in PBEsol, crystals that were too anharmonic for this method or had imaginary modes came out at 0.3 to 4 times the measured value."}, "notes": ["The crystal is taken as perfectly ordered, and any mixing of its elements on one kind of site, as in a solid solution, would usually lower the conductivity, and greatly if their masses differ widely.", "In r²SCAN the crystal has no gap, or one of under 0.1 eV. Heat that electrons carry, which is most of a good metal's, is left out, and so is their scattering of phonons. In our test, InAs, InSb and black phosphorus, whose calculated gaps are under 0.1 eV, came within 13% of their measured conductivities. Cu, TiC and θ-TaN came within 15% of the lattice's part in published calculations that have that scattering, but W was 4 times as high. Al was about 2 to 3.5 times as high as published even without it. TiN, HfN, TaC and NbC, which were checked for their high values, were 4 to 9 times as high as published lattice parts.", "An element's sites are numbered in the order in which the structure lists them.", "The supercells' electrons are smeared by 0.2 eV, which weakens any anomaly that comes from the Fermi surface.", "Wavevectors q are in the reciprocal axes of the conventional cell.", "The values leave out spin–orbit coupling.", "The remaining notes are on the crystal's structure and ground state.", "The crystal's structure is within 0.1 Å of space group C2/m."], "caution": "Some of these results are doubtful; see the notes after them.", "structure": {"cell": {"a": 5.455, "b": 5.457, "c": 5.458, "alpha": 60.03, "beta": 60.21, "gamma": 60.09}, "sites": [["Sr", "2i", 0.2499, 0.2499, 0.2502], ["Pt", "1a", 0, 0, 0], ["Al", "1h", 0.5, 0.5, 0.5], ["O", "2i", 0.2364, 0.2739, 0.7342], ["O", "2i", 0.2477, 0.7605, 0.7295], ["O", "2i", 0.2812, 0.7479, 0.2295]], "relaxed_in": "r²SCAN", "starting_structure": "a calculated one from the Alexandria database"}, "values": {"conductivity_W_per_m_K": null}, "ground_state": {"method": "r²SCAN", "program": "dft", "energy_above_hull_meV_per_atom": 6, "magnetic_order": "none"}, "notes_on_the_results": {"notes": ["The conductivity isn't settled, since the fitted force constants give imaginary phonons, among them one of 26i cm⁻¹ at q = (1/12, 0, 1/12) (in the Brillouin zone of P-1), with 82% of its kinetic energy on O (41% on O2 and 40% on O1), so the crystal may be unstable at 0 K in this method, though the error from the fit or the k-points can be as large in a soft mode.", "With the imaginary modes simply left out, phono3py gives 3.6 W/(m K) at 300 K, as a mean over directions, with principal values from 3.4 to 3.7. That is by relaxation times and tunnelling, and without four-phonon scattering. It may be far off, and counts as no value. In our test in DFT, five real crystals with modes of up to 110i cm⁻¹ came out at 0.3 to 1.9 times their measured conductivities.", "In its harmonic spectrum, by frozen waves, a mode at Γ or on the zone's boundary is too soft, beside the calculation's noise, to be sure of its frequency or that it's real.", "The remaining notes are on the crystal's structure and ground state.", "Spin–orbit coupling takes the ground state's density of states at the Fermi level from 0.49 to 0.33 per eV per atom."]}, "run_times": {"this_property": ["Drawing of randomly displaced supercells: 1 s on 4 vCPUs (AMD EPYC).", "r²SCAN single point, 146 runs: from 9 s (30 atoms, 60 k-points) to 54 s (50 atoms, 50 k-points) on 16 vCPUs, summing to 53 min.", "phono3py, harmonic phonons, after a fit of force constants to given forces (10 atoms, 729 q-points): 95 s on 16 vCPUs (AMD EPYC).", "phono3py, phonon Boltzmann transport by relaxation times with three-phonon scattering, after a fit of force constants to given forces (10 atoms, 729 q-points): 5.9 min on 16 vCPUs (AMD EPYC).", "Together these used 16 vCPU-hours."]}}